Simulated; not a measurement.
{"material": "HfO2 with Sn on 3.12% of the cation sites and uncompensated vacancies on 3.12% of the O sites, stress-free", "series": ["HfO2 with 1 Sn on cation sites and n uncompensated anion vacancies, in a cell of 32 formula units, stress-free: the number n changes", "HfO2 with 1 X on cation sites and 2 uncompensated anion vacancies, in a cell of 32 formula units, stress-free: the element X changes", "HfO2 with n Sn on cation sites and 2 uncompensated anion vacancies, in a cell of 32 formula units, stress-free: the number n changes"], "method": "Plane-wave PAW DFT in our DFT code, with static nuclei, in a neutral periodic cell of 32 formula units, Hf31SnO62. Structures were searched with the learned potential PET-MAD, which also proposed the steps, and relaxed on r²SCAN+rVV10's forces at the k-point (¼, ¼, ¼). Values in r²SCAN, PBEsol and LDA are each relaxed again in that functional, on its own lattice, and HSE06's are single points on the r²SCAN+rVV10 structures. Energies, gaps and charges are taken on four k-points that include Γ, after a search for lower electronic states, which also tries spin in the main method, and in the others if the gap is narrow. A gap is between the last filled and the first empty level there, a defect's included. The smooth cutoff is centred at 570 eV, or 510 eV in HSE06. The cell's edges are free and its angles held, but for the monoclinic phase's own. The polar phase's long axis is a, its polar and spacer layers alternate along b, and its polar axis is c. Space groups are those of the pure oxides. Each phase was tested for a plateau by relaxing its atoms further, towards 0.001 eV/Å, and then its cell if they moved, and any fall of over 0.5 meV per formula unit was kept. The cations are in one fixed quasi-random arrangement. Coordinations are Hoppe's effective ones, with their weighted bond lengths. Uncompensated vacancies were put in one at a time, and r²SCAN+rVV10 tried each on every distinct site of each stress-free phase. The search for the tetragonal phase leans against forms in which Hf and Zr lose their eighth bond, and of two searches for a sevenfold phase, one that keeps it whole is preferred to one that half collapses. Two cells' levels are lined up by the mean electrostatic potential at their O atoms. There is no vibrational, surface or interface energy.", "known_errors": ["The checks against measurements give mean differences, for r²SCAN+rVV10 unless another method is named. Our marks were set beforehand. A value's is in brackets, and changes between compositions or stresses have to be within 50% of their size, with 80% going the right way.", "The polar phase's lattice constants, against measured ones of HfO2 with Ce, Y or Zr and of ZrO2: 0.6% off on 16 values (mark 1%). This met our marks.", "The HSE06 gap, against a film of Hf0.5Zr0.5O2: 6% too high on 1 value (mark 10%). This met our marks.", "The tetragonal phase's energy over the monoclinic's at 0 K, against the heats of that change in hot HfO2 and ZrO2: 28% too high on 2 values (mark 30%); the change is 98% off. This missed our marks.", "Whether the dopants with which one lab found a high remanent polarisation (Y, La, Sr, Ba, Nd, Sm and Er) favour polar over monoclinic HfO2, at 6.25%, more than those with a low one (Al, Ga, In, Mg, Co and Ni): 42 of 42 pairs go the right way. This met our marks. The order within either group wasn't tested.", "Which way HfO2's phases move with more Y, Sr, Ba, Mg or Ce, against experiment: 5 of 6 go the right way. This met our marks. The wrong one is Mg's.", "Other dopants weren't checked, nor the effects of vacancies or strain.", "VASP's r²SCAN+rVV10 differs by 6% on 23 energies (of 36 meV per formula unit on average).", "In undoped crystals, on 33 energies (of 47 meV per formula unit on average), the differences from the RPA are 6% for r²SCAN+rVV10, 33% for r²SCAN, 13% for PBEsol, 35% for LDA and 50% for HSE06.", "A doped cell's stress-free phases are searched twice, the second time harder. So a lower form may remain.", "Another quasi-random arrangement of the dopants changed 84 energies between phases by 24% on average, and 28 meV per formula unit at most."], "doubts": ["Some of these results are doubtful; see the notes after them."], "energy_over_the_polar_phase_meV_per_formula_unit": {"monoclinic (P2₁/c)": {"r²SCAN+rVV10": -48.3, "r²SCAN": -65.2, "PBEsol": -63.4, "LDA": -52.9, "HSE06": -73.1, "methods_agree_on_the_sign": "yes"}, "antipolar orthorhombic (Pbca)": {"r²SCAN+rVV10": -9.4, "r²SCAN": -5.4, "PBEsol": -7.5, "LDA": -9.6, "HSE06": -2.7, "methods_agree_on_the_sign": "yes"}, "tetragonal (P4₂/nmc)": {"r²SCAN+rVV10": 46.5, "r²SCAN": 40.5, "PBEsol": 37.2, "LDA": 36.9, "HSE06": 42.4, "methods_agree_on_the_sign": "yes"}, "non-polar orthorhombic (Pbcn)": {"r²SCAN+rVV10": 64.0, "r²SCAN": 21.4, "PBEsol": 61.8, "LDA": 118.7, "HSE06": -0.8, "methods_agree_on_the_sign": "too close to tell"}}, "lowest_of_these": {"r²SCAN+rVV10": "monoclinic", "r²SCAN": "monoclinic", "PBEsol": "monoclinic", "LDA": "monoclinic", "HSE06": "monoclinic"}, "changes": {"from": "HfO2 with Sn on 3.12% of the cation sites, stress-free", "the monoclinic (P2₁/c) phase's energy over the polar phase's, in meV per formula unit": {"r²SCAN+rVV10": -6.4, "r²SCAN": -5.8, "PBEsol": -5.3, "LDA": -6.0, "HSE06": -5.8, "methods_agree_on_the_sign": "yes"}, "the antipolar orthorhombic (Pbca) phase's energy over the polar phase's, in meV per formula unit": {"r²SCAN+rVV10": 9.7, "r²SCAN": 9.7, "PBEsol": 8.6, "LDA": 8.6, "HSE06": 9.6, "methods_agree_on_the_sign": "yes"}, "the tetragonal (P4₂/nmc) phase's energy over the polar phase's, in meV per formula unit": {"r²SCAN+rVV10": -32.0, "r²SCAN": -37.5, "PBEsol": -34.9, "LDA": -28.8, "HSE06": -30.5, "methods_agree_on_the_sign": "yes", "note": "The other case's record lists a doubt on this."}, "the non-polar orthorhombic (Pbcn) phase's energy over the polar phase's, in meV per formula unit": {"r²SCAN+rVV10": 10.1, "r²SCAN": 12.3, "PBEsol": 9.8, "LDA": 7.8, "HSE06": 15.5, "methods_agree_on_the_sign": "yes"}, "the polar phase's gap, in eV": {"r²SCAN+rVV10": -2.54, "r²SCAN": -2.54, "PBEsol": -2.17, "LDA": -2.25, "HSE06": -3.09, "methods_agree_on_the_sign": "yes"}, "the polar phase's last filled and first empty levels, in eV": {"HSE06": [2.89, -0.21]}}, "phases": {"polar orthorhombic (Pca2₁)": {"search": "The last vacancy had 63 distinct sites, and r²SCAN+rVV10 refined 6.", "r²SCAN+rVV10": {"a_b_c_A": [5.238, 5.009, 5.05], "volume_per_cation_site_A3": 33.13, "by_element": {"Sn": {"coordination": 3.3, "bond_A": 2.315, "bader_charge_e": 0.47}, "Hf": {"coordination": 6.6, "bond_A": 2.128, "bader_charge_e": 2.72}, "O": {"coordination": 3.4, "bond_A": 2.128, "bader_charge_e": -1.37}}, "mean_anion_shifts_from_fluorite_A": {"tetragonal_along_a": 0.343, "polar_along_c": 0.255, "antipolar_along_c": 0.277}, "rms_shift_from_the_pure_phase_A": 0.11}, "r²SCAN": {"a_b_c_A": [5.254, 5.023, 5.066]}, "PBEsol": {"a_b_c_A": [5.234, 5.01, 5.049]}, "LDA": {"a_b_c_A": [5.187, 4.97, 5.005]}, "gap_eV": {"r²SCAN+rVV10": 1.97, "r²SCAN": 1.95, "PBEsol": 1.62, "LDA": 1.61, "HSE06": 2.52}, "lowest_sites_found": [{"what": "anion vacancy", "bonded_sites": ["Hf", "Hf", "Sn"], "nearest_dopant_A": 2.2, "nearest_vacancy_A": 3.0}, {"what": "anion vacancy", "bonded_sites": ["Hf", "Hf", "Sn"], "nearest_dopant_A": 2.0, "nearest_vacancy_A": 3.0}]}, "monoclinic (P2₁/c)": {"search": "The last vacancy had 63 distinct sites, and r²SCAN+rVV10 refined 6.", "r²SCAN+rVV10": {"a_b_c_A": [5.284, 5.09, 5.163], "angles_deg": [90.0, 90.0, 99.2], "volume_per_cation_site_A3": 34.27, "by_element": {"Sn": {"coordination": 2.3, "bond_A": 2.297, "bader_charge_e": 0.42}, "Hf": {"coordination": 6.6, "bond_A": 2.122, "bader_charge_e": 2.71}, "O": {"coordination": 3.4, "bond_A": 2.124, "bader_charge_e": -1.36}}}, "r²SCAN": {"a_b_c_A": [5.312, 5.113, 5.163], "angles_deg": [90.0, 90.0, 99.4]}, "PBEsol": {"a_b_c_A": [5.289, 5.095, 5.16], "angles_deg": [90.0, 90.0, 99.6]}, "LDA": {"a_b_c_A": [5.236, 5.047, 5.123], "angles_deg": [90.0, 90.0, 99.5]}, "gap_eV": {"r²SCAN+rVV10": 2.08, "r²SCAN": 2.07, "PBEsol": 1.73, "LDA": 1.7, "HSE06": 2.65}, "last_filled_and_first_empty_levels'_shifts_from_the_polar_phase_eV": {"HSE06": [-0.21, -0.08]}, "lowest_sites_found": [{"what": "anion vacancy", "bonded_sites": ["Hf", "Hf", "Sn"], "nearest_dopant_A": 2.0, "nearest_vacancy_A": 2.8}, {"what": "anion vacancy", "bonded_sites": ["Hf", "Hf", "Sn"], "nearest_dopant_A": 2.1, "nearest_vacancy_A": 2.8}]}, "antipolar orthorhombic (Pbca)": {"search": "The last vacancy had 63 distinct sites, and r²SCAN+rVV10 refined 6.", "r²SCAN+rVV10": {"a_b_c_A": [5.221, 4.984, 5.054], "volume_per_cation_site_A3": 32.88, "by_element": {"Sn": {"coordination": 3.8, "bond_A": 2.363, "bader_charge_e": 0.53}, "Hf": {"coordination": 6.7, "bond_A": 2.131, "bader_charge_e": 2.71}, "O": {"coordination": 3.4, "bond_A": 2.13, "bader_charge_e": -1.36}}}, "r²SCAN": {"a_b_c_A": [5.232, 5.0, 5.07]}, "PBEsol": {"a_b_c_A": [5.22, 4.985, 5.054]}, "LDA": {"a_b_c_A": [5.178, 4.942, 5.009]}, "gap_eV": {"r²SCAN+rVV10": 1.93, "r²SCAN": 1.9, "PBEsol": 1.55, "LDA": 1.54, "HSE06": 2.45}, "last_filled_and_first_empty_levels'_shifts_from_the_polar_phase_eV": {"HSE06": [0.05, -0.01]}, "lowest_sites_found": [{"what": "anion vacancy", "bonded_sites": ["Hf", "Hf", "Sn"], "nearest_dopant_A": 2.2, "nearest_vacancy_A": 3.0}, {"what": "anion vacancy", "bonded_sites": ["Hf", "Hf", "Sn"], "nearest_dopant_A": 2.0, "nearest_vacancy_A": 3.0}]}, "tetragonal (P4₂/nmc)": {"search": "The last vacancy had 39 distinct sites, and r²SCAN+rVV10 refined 6.", "r²SCAN+rVV10": {"a_b_c_A": [5.184, 5.054, 5.05], "volume_per_cation_site_A3": 33.08, "by_element": {"Sn": {"coordination": 3.7, "bond_A": 2.345, "bader_charge_e": 0.43}, "Hf": {"coordination": 6.4, "bond_A": 2.126, "bader_charge_e": 2.73}, "O": {"coordination": 3.3, "bond_A": 2.13, "bader_charge_e": -1.37}}, "rms_shift_from_the_pure_phase_A": 0.17, "share_of_Hf_and_Zr_with_eight_bonds_of_those_that_vacancies_allow": 0.9}, "r²SCAN": {"a_b_c_A": [5.211, 5.089, 5.062]}, "PBEsol": {"a_b_c_A": [5.181, 5.077, 5.051]}, "LDA": {"a_b_c_A": [5.106, 5.008, 5.01]}, "gap_eV": {"r²SCAN+rVV10": 2.06, "r²SCAN": 2.05, "PBEsol": 1.7, "LDA": 1.68, "HSE06": 2.62}, "last_filled_and_first_empty_levels'_shifts_from_the_polar_phase_eV": {"HSE06": [0.38, 0.48]}, "lowest_sites_found": [{"what": "anion vacancy", "bonded_sites": ["Hf", "Hf", "Hf", "Sn"], "nearest_dopant_A": 2.1, "nearest_vacancy_A": 3.3}, {"what": "anion vacancy", "bonded_sites": ["Hf", "Hf", "Hf", "Sn"], "nearest_dopant_A": 2.1, "nearest_vacancy_A": 3.3}]}, "non-polar orthorhombic (Pbcn)": {"search": "The last vacancy had 63 distinct sites, and r²SCAN+rVV10 refined 6.", "r²SCAN+rVV10": {"a_b_c_A": [5.697, 4.908, 5.194], "volume_per_cation_site_A3": 36.31, "by_element": {"Sn": {"coordination": 4.0, "bond_A": 2.413, "bader_charge_e": 0.51}, "Hf": {"coordination": 5.7, "bond_A": 2.075, "bader_charge_e": 2.72}, "O": {"coordination": 2.9, "bond_A": 2.077, "bader_charge_e": -1.37}}}, "r²SCAN": {"a_b_c_A": [5.731, 4.907, 5.216]}, "PBEsol": {"a_b_c_A": [5.702, 4.91, 5.192]}, "LDA": {"a_b_c_A": [5.62, 4.893, 5.135]}, "gap_eV": {"r²SCAN+rVV10": 2.15, "r²SCAN": 2.12, "PBEsol": 1.8, "LDA": 1.77, "HSE06": 2.64}, "last_filled_and_first_empty_levels'_shifts_from_the_polar_phase_eV": {"HSE06": [-0.05, 0.08]}, "lowest_sites_found": [{"what": "anion vacancy", "bonded_sites": ["Hf", "Hf", "Sn"], "nearest_dopant_A": 2.0, "nearest_vacancy_A": 3.3}, {"what": "anion vacancy", "bonded_sites": ["Hf", "Hf", "Sn"], "nearest_dopant_A": 2.0, "nearest_vacancy_A": 3.3}]}}, "r²SCAN+rVV10_structure_of_the_polar_phase": {"cell_A": [[10.475, 0.0, 0.0], [0.0, 10.019, 0.0], [0.0, 0.0, 10.101]], "fractional_positions": {"Sn": "0.0069 0.9471 0.0389", "Hf": "0.0174 0.0124 0.4947; 0.9845 0.2388 0.2414; 0.9850 0.2400 0.7520; 0.0176 0.5138 0.9995; 0.0166 0.5043 0.5009; 0.9826 0.7350 0.2553; 0.9892 0.7421 0.7395; 0.2376 0.0157 0.2474; 0.2306 0.0151 0.7517; 0.2626 0.2402 0.9960; 0.2673 0.2433 0.4985; 0.2337 0.5095 0.2491; 0.2347 0.5096 0.7504; 0.2686 0.7444 0.9982; 0.2670 0.7453 0.4998; 0.5170 0.0125 0.9974; 0.5177 0.0119 0.5005; 0.4837 0.2443 0.2478; 0.4845 0.2437 0.7485; 0.5143 0.5097 0.9974; 0.5169 0.5110 0.5005; 0.4820 0.7436 0.2503; 0.4839 0.7453 0.7483; 0.7323 0.0135 0.2478; 0.7371 0.0145 0.7476; 0.7670 0.2426 0.9964; 0.7692 0.2439 0.4976; 0.7330 0.5072 0.2497; 0.7362 0.5122 0.7509; 0.7572 0.7426 0.0057; 0.7660 0.7450 0.5002", "O": "0.1313 0.1383 0.1208; 0.1188 0.1478 0.3694; 0.1325 0.1457 0.6172; 0.1305 0.1645 0.8633; 0.0665 0.4124 0.1779; 0.1853 0.4123 0.4307; 0.0676 0.4135 0.6816; 0.1871 0.4207 0.9353; 0.1315 0.6524 0.1269; 0.1155 0.6427 0.3768; 0.1348 0.6473 0.6246; 0.1148 0.6533 0.8752; 0.1816 0.9095 0.4202; 0.0683 0.9126 0.6751; 0.1895 0.9122 0.9269; 0.3839 0.1073 0.1225; 0.3678 0.1067 0.3730; 0.3838 0.1090 0.6233; 0.3710 0.1050 0.8737; 0.3143 0.3391 0.1830; 0.4357 0.3418 0.4302; 0.3174 0.3432 0.6786; 0.4326 0.3416 0.9289; 0.3826 0.6065 0.1246; 0.3657 0.6082 0.3745; 0.3842 0.6082 0.6239; 0.3672 0.6085 0.8732; 0.3130 0.8428 0.1794; 0.4340 0.8432 0.4295; 0.3179 0.8442 0.6782; 0.4383 0.8401 0.9315; 0.6314 0.1486 0.1228; 0.6175 0.1471 0.3729; 0.6344 0.1499 0.6232; 0.6151 0.1474 0.8736; 0.5655 0.4130 0.1789; 0.6840 0.4127 0.4289; 0.5680 0.4153 0.6820; 0.6850 0.4158 0.9299; 0.6313 0.6462 0.1260; 0.6160 0.6480 0.3749; 0.6356 0.6480 0.6258; 0.6156 0.6483 0.8758; 0.5669 0.9111 0.1787; 0.6852 0.9142 0.4318; 0.5678 0.9141 0.6805; 0.6921 0.9149 0.9317; 0.8794 0.1028 0.1204; 0.8690 0.1060 0.3705; 0.8842 0.1069 0.6195; 0.8579 0.1234 0.8636; 0.8167 0.3394 0.1795; 0.9357 0.3399 0.4246; 0.8188 0.3475 0.6727; 0.9319 0.3517 0.9261; 0.8811 0.6057 0.1254; 0.8655 0.6062 0.3748; 0.8856 0.6079 0.6238; 0.8677 0.6292 0.8757; 0.8163 0.8398 0.1855; 0.9351 0.8392 0.4316; 0.8203 0.8429 0.6831"}}, "notes_on_the_results": {"doubts": ["Of the Hf and Zr that could have eight bonds in the tetragonal cell, fewer keep them in r²SCAN (39%) and PBEsol (39%) than in r²SCAN+rVV10 (90%). So that cell has distorted there, and part of the difference between the functionals is one of structure."]}, "run_times": ["one phase's search with PET-MAD, and its r²SCAN+rVV10 relaxations in our DFT code, 3 runs (96 atoms): 225 to 819 s each on 4 vCPUs (AMD EPYC).", "one phase's search with PET-MAD, and its r²SCAN+rVV10 relaxations in our DFT code, 7 runs (96 atoms): 168 to 518 s each on 8 vCPUs (AMD EPYC).", "r²SCAN+rVV10 single points in our DFT code with a vacancy on each distinct site, and relaxations with steps from PET-MAD, 10 runs (94 to 95 atoms): 1,125 to 3,434 s each on 8 vCPUs (AMD EPYC).", "tighter r²SCAN+rVV10 relaxations of the phases in our DFT code, 5 runs (94 atoms): 69 to 258 s each on 8 vCPUs (AMD EPYC, Intel Xeon).", "r²SCAN+rVV10 single points in our DFT code, with a search for lower electronic states and Bader charges (94 atoms): 2,204 s on 16 vCPUs (AMD EPYC).", "the phases, bands and saddle relaxed again in r²SCAN, in our DFT code, with steps from PET-MAD (94 atoms): 8,321 s on 8 vCPUs (AMD EPYC).", "tighter r²SCAN relaxations of the phases in our DFT code (94 atoms): 296 s on 8 vCPUs (AMD EPYC).", "r²SCAN single points in our DFT code, with a search for lower electronic states (94 atoms): 592 s on 16 vCPUs (AMD EPYC).", "the phases, bands and saddle relaxed again in PBEsol, in our DFT code, with steps from PET-MAD (94 atoms): 7,151 s on 8 vCPUs (AMD EPYC).", "tighter PBEsol relaxations of the phases in our DFT code (94 atoms): 314 s on 8 vCPUs (AMD EPYC).", "PBEsol single points in our DFT code, with a search for lower electronic states (94 atoms): 146 s on 16 vCPUs (Intel Xeon 6975P-C).", "the phases, bands and saddle relaxed again in LDA, in our DFT code, with steps from PET-MAD (94 atoms): 5,272 s on 8 vCPUs (AMD EPYC).", "tighter LDA relaxations of the phases in our DFT code (94 atoms): 378 s on 8 vCPUs (Intel Xeon).", "LDA single points in our DFT code, with a search for lower electronic states (94 atoms): 106 s on 16 vCPUs (AMD EPYC).", "HSE06 single points in our DFT code, with a search for lower electronic states (94 atoms): 75 s on one H200.", "r²SCAN+rVV10 single points in our DFT code, with a search for lower electronic states (94 atoms): 184 s on 16 vCPUs (Intel Xeon).", "HSE06 single points in our DFT code, with a search for lower electronic states (94 atoms): 81 s on one H100."]}